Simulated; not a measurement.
{"formula": "CaNi3Ga2", "space_group": "P6/mmm", "property": "phonon-limited electrical resistivity", "method": {"name": "Harmonic phonons and their coupling to the electrons by linear response in r²SCAN, without spin–orbit coupling, and then the Boltzmann equation, whose result our own script scales to the converged plasma energy", "program": "dft", "known_error": "In our tests it gave 0.35 to 1.6 times the measured resistivities of 37 compounds, and typically 0.85 times."}, "notes": ["The mesh of phonons stands for a supercell 11 Å wide. The electrons' smearing of 0.4 eV, with which the phonons were calculated, can hide a weak charge-density wave. For the sums over the Fermi surface, the phonons and their coupling were interpolated onto a much denser mesh.", "The resistivity that is given without an axis is the inverse of the conductivity's mean over directions, the mean free path is a mean too, and the plasma energy a root mean square.", "In our tests on 20 superconductors, λ in r²SCAN was typically 1.5 times the value inferred from experiment."], "caution": "Some of these results are doubtful; see the notes after them.", "structure": {"cell": {"a": 5.219, "c": 3.763}, "sites": [["Ca", "1a", 0, 0, 0], ["Ni", "3g", 0.5, 0, 0.5], ["Ga", "2c", "1/3", "2/3", 0]], "relaxed_in": "r²SCAN", "starting_structure": "a calculated one from the Open Quantum Materials Database"}, "values": {"resistivity_300K_microohm_cm": 11, "resistivity_by_axis_300K_microohm_cm": {"a": 36, "c": 4.6}, "resistivity_rise_300K_percent_per_K": 0.36, "resistivity_77K_microohm_cm": 1.9, "resistivity_of_8nm_wire_along_best_of_three_axes_300K_microohm_cm": 8.5, "current_weighted_mean_free_path_300K_nm": 13, "drude_lifetime_300K_fs": 19, "electronic_thermal_conductivity_by_wiedemann_franz_300K_W_per_m_K": 67, "plasma_energy_eV": 4.9, "plasma_energy_by_axis_eV": {"a": 2.6, "c": 7.6}, "root_mean_square_fermi_speed_1e6_m_per_s": 0.69, "states_of_both_spins_at_fermi_level_per_eV_per_atom": 0.29, "electron_phonon_coupling_lambda": 0.23, "transport_electron_phonon_coupling": 0.25, "phonon_energy_below_which_half_of_the_transport_coupling_lies_meV": 14, "phonon_energy_below_which_half_of_the_resistivity_at_77K_lies_meV": 12}, "ground_state": {"method": "r²SCAN", "program": "dft", "energy_above_hull_meV_per_atom": 0, "magnetic_order": "none"}, "notes_on_the_results": {"notes": ["In μΩ cm, the resistivity is 1207 times the transport coupling, λ_tr, over the square of the plasma energy in eV, times 0.96 for how fully 300 K excites the phonons, and times 0.91 for the rest: the current favours the states that scatter least, and the bands change within kT of the Fermi level. The rise with temperature and the value at 77 K are by Ziman's formula, which at 77 K lay 10 to 80% above the full Boltzmann equation in our tests.", "The wire is a square one along c, the best of three directions at right angles, whose walls scatter every electron diffusely. Wires in other directions may differ: in our two tests on cubic metals, they gave up to 7% more in NiAl, and about twice as much in ReO₃.", "The mean free path isn't scaled to the converged plasma energy, and its convergence with the mesh for the Fermi surface wasn't checked. With an eighth of the points on the mesh for the Fermi surface, the resistivity comes out within 1%, and the wire's differs by under 1%. The full mesh's density of states is within 3% of the converged one. The phonons' own mesh wasn't refined. The phonons were calculated directly at none of the wavevectors that would double the primitive cell, so an instability there could be missed."]}, "run_times": {"this_property": ["r²SCAN single point, 2 runs (6 atoms): 7 s (150 k-points) and 9 s (1,300 k-points) on 4 vCPUs (Intel Xeon).", "r²SCAN relaxation (6 atoms, 490 k-points, 2 steps): 13 s on 4 vCPUs (Intel Xeon).", "r²SCAN DFPT electron–phonon coupling with its ground state, Boltzmann resistivity and Eliashberg equations (6 atoms, 9×9×9 k-mesh, 3×3×3 q-mesh, 22×22×22 fine k- and q-mesh): 5.4 min on 60 vCPUs (Intel Xeon).", "Together these used 5.4 vCPU-hours."]}}